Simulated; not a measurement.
{"formula": "Sr2Cu3O5", "space_group": "Immm", "property": "band gap and magnetic moments under pressure", "method": {"name": "r²SCAN, from cells of slightly less and more volume with the shape and atoms relaxed, at 0 K", "program": "dft", "known_error": "In our tests of r²SCAN on nine mostly stiff crystals without moments, the gap's dE/d ln V was on average 1.0 eV from the measured one and its dE/dP 7 meV per GPa, though a soft crystal's error per GPa can be many times that, and those tests say nothing of a magnet's slopes."}, "notes": ["The remaining notes are on the crystal's structure and ground state.", "A real form can lie above another if it is made at high pressure or temperature. DFT can also misrank two forms, as r²SCAN puts rutile above anatase, and hcp Co above bcc.", "r²SCAN can choose the wrong magnetic order, or give one to a crystal that really has none."], "caution": "Some of these results are doubtful; see the notes after them.", "structure": {"cell": {"a": 3.409, "b": 3.902, "c": 18.587}, "sites": [["Sr", "4i", 0, 0, 0.3941], ["Cu", "2a", 0, 0, 0], ["Cu", "4i", 0, 0, 0.2112], ["O", "2d", 0.5, 0, 0.5], ["O", "4i", 0, 0, 0.1039], ["O", "4j", 0.5, 0, 0.2823]], "relaxed_in": "r²SCAN", "starting_structure": "a calculated one from the Materials Project"}, "values": {"gap_slope_with_pressure_meV_per_GPa": 4.6, "gap_slope_with_log_volume_eV": -0.58, "least_direct_gap_slope_with_log_volume_eV": -0.26, "log_moment_slope_with_log_volume": 0.11, "hydrostatic_bulk_modulus_GPa": 126}, "ground_state": {"method": "r²SCAN", "program": "dft", "energy_above_hull_meV_per_atom": 46, "band_gap_eV": 0.49, "magnetic_order": "antiferromagnetic"}, "notes_on_the_results": {"notes": ["With 2% less and more volume (steps of 0.02 in ln V), and the shape and atoms relaxed, in the same magnetic order, the pressure changes by +2.63 and −2.40 GPa, which is a bulk modulus of 126 GPa. Each 1% of volume changes a by 0.54%, b by 0.16% and c by 0.30%.", "The r²SCAN gap changes by +11 meV when squeezed and by −12 meV when stretched, so dE/d ln V is −0.58 eV and dE/dP is 4.6 meV per GPa.", "The least direct gap changes by +5 meV when squeezed and by −6 meV when stretched, so its dE/d ln V is −0.26 eV and its dE/dP is 2.1 meV per GPa.", "The integral of the spin density's size, which is 0.20 μB per atom, changes by −0.24% when squeezed and by +0.21% when stretched, so d ln m/d ln V is 0.11.", "Its elastic constants didn't settle whether the structure is mechanically stable, and these results are for it with its symmetry kept.", "A slope of under 1 eV in the volume is within the method's error, so even its sign is unsure.", "The remaining notes are on the crystal's structure and ground state.", "Another structure of this formula, one from the Materials Project in space group Cmmm, lies 38 meV per atom below the crystal.", "Without a U, the gap in r²SCAN of a compound with moments on an open d shell can be several times too narrow."]}, "run_times": {"this_property": ["r²SCAN relaxation in a fixed cell, 7 runs (20 atoms, 162 k-points, spin-polarised): from 23 s (1 step) to 2.9 min (5 steps) on 16 vCPUs, summing to 9.8 min.", "r²SCAN single point with band energies, 3 runs (20 atoms, 162 k-points, spin-polarised): from 22 s (bands at 68 k-points) to 43 s (bands at 49 k-points) on 16 vCPUs, summing to 92 s.", "Together these used 3.0 vCPU-hours."]}}